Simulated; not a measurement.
{"material": "amorphous SiO₂/largely crystalline HfO₂ with an oxide layer of 50% Ce and 50% Gd, at 10.9×10¹⁴ cations/cm²", "family": "thinner and thicker dipole layers between amorphous silica and largely crystalline hafnia", "design": {"dopant": "Ce", "codopant": "Gd", "share": 50, "cations": 12}, "added_cations_1e14_per_cm2": {"Ce": 5.44, "Gd": 5.44}, "method": "Learned potentials made this structure. NEP89 quenched the two films, and PET-MAD relaxed them, and then, with every mass set to 25 u, melted the middle of the stack at 5000 K, held it at 3200 K for 4.5 ps, cooled it to 1400 K in 9 ps and then to 100 K, and relaxed it. r²SCAN in VASP at 420 eV (PAW, Γ point, dipole correction) then relaxed it for up to 12 steps, towards 0.12 eV/Å. Atoms tagged 0 stayed where the potentials put them, and those tagged 2 moved as one body. A threshold shift is the vacuum step of a blank, which is the same stack with a layer of HfO₂, less this stack's. The learned potential is poor for open 4f shells, so it melted Y in place of Gd, and only the DFT relaxation tells the two apart. There Gd is trivalent, with its 4f electrons held in the core, so their levels are left out of the gap. Our DFT code has no PAW file of Eu, Gd or Yb with 4f in the core, so VASP calculated these cells. The undoped ones are our DFT code's. The blank's layer has as many cations as this one. What HSE06 adds to the blank is taken from a blank with eight. No cell was tested for whether bonds still join the silica to the hafnia.", "check_against_measurements": "At this dose the method failed its check. With La, Al and Y, mean shifts from the blank were 0.37 V off, where predicting no shift gives 0.29, though the three came out in the measured order. From the stack with no layer, which wasn't the check's zero, they were 0.20 V off. The measured values were interpolated or scaled from other doses, and the other elements and quantities are unchecked at this one. No measured shift was compared for Ce. Measured with Gd alone, in other stacks: about −0.35 V from a cap of unknown dose, though +0.11 V without the gate's silicon overlayer (Caraveo-Frescas et al., Applied Physics Letters, 2012).", "limits": "There is no silicon channel, gate metal or fixed charge, and the layer was put at the interface by hand. The potentials have no explicit long-range electrostatics. PET-MAD's energies favour large dipoles more than r²SCAN's do, so it probably exaggerates differences between layers. The slab's free faces can set its gap. The melt's height is fixed by an assumed volume for each oxide, which the added thickness mostly repeats.", "note": "This is one small glass. Its step scatters from glass to glass by 0.6 to 1.2 V, depending on the layer, so only the mean of many is a prediction. A state's shares are of its weight inside VASP's PAW spheres, and another division would give other shares.", "zero_of_the_shifts": "The blank only adds HfO₂ to HfO₂, which should shift nothing, yet its vacuum step lies 0.41 ± 0.05 V from that of the stack with no layer, for an unknown cause. So the zero of these shifts is unsure by about that much, and those from the blank were mostly more negative than the measured ones.", "threshold_shift_of_all_cells_V": {"mean": -0.702, "standard_error": 0.07, "cells": 125, "mean_from_the_stack_with_no_layer": -0.285}, "r2SCAN": {"vacuum_step_hafnia_less_silica_eV": -0.838, "slab_gap_eV": 1.254, "highest_filled_state_shares": {"O": 0.91, "Si": 0.0, "Hf": 0.04, "Gd": 0.03, "Ce": 0.03}, "lowest_empty_state_shares": {"O": 0.01, "Si": 0.0, "Hf": 0.0, "Gd": 0.0, "Ce": 0.99}, "threshold_shift_V": -1.109, "largest_force_left_eV_per_angstrom": 0.424, "dopants": {"Ce": {"effective_coordination_number": 5.3, "oxygen_bond_angstrom": 2.227, "share_of_its_oxygens_on_Si": 0.24, "share_of_its_oxygens_on_Hf": 0.59}, "Gd": {"effective_coordination_number": 5.3, "oxygen_bond_angstrom": 2.275, "share_of_its_oxygens_on_Si": 0.38, "share_of_its_oxygens_on_Hf": 0.5}}, "Si_O_Si_bridges": 42, "oxygens_on_one_Si": 12, "O_O_bonds": 0}, "structure_from_the_learned_potentials": {"cell_angstrom": [10.5, 10.5, 31.0], "elements": "O O O O O Si O Si O O O O Si O Si O Si O Si O O O O Si O Si Si Si O Si O O O Si O Si Si O Si Si O O Si O O Si O Si O O O O O O O Si Si O O O O Si O O O O O O Si O O Si O O O O Hf O Hf Hf Hf Hf O O O O O O O Hf O O O O O O Hf O Hf Hf O O O O O O Hf O O O O Hf O Hf O O O Hf O Hf O O O O Hf O O O O O Hf Hf Hf O O Hf Hf O O Hf O Hf Hf Hf O O O O Gd Ce O O O O Gd O Ce O Ce O Gd O Gd O O Ce O Gd O O O Gd Ce O Ce O O", "tags": "111010001010100110011111111010010001111111010010001100111010000001000010112111222221212221211121221211112122112121212222221122122212111112112112111111111111111111111111111111111", "positions_angstrom": [[3.423, 1.97, 10.17], [2.647, 7.913, 10.218], [4.238, 4.471, 9.954], [7.817, 4.798, 8.125], [9.411, 5.124, 10.278], [1.522, 1.25, 6.374], [5.402, 3.393, 7.868], [4.64, 0.647, 6.505], [1.828, 9.285, 16.811], [2.52, 8.545, 5.554], [0.03, 7.069, 11.618], [1.077, 5.396, 6.855], [4.237, 0.707, 9.51], [9.558, 6.74, 8.086], [8.636, 4.002, 6.969], [9.58, 1.025, 9.655], [2.84, 8.145, 11.857], [3.071, 0.876, 6.26], [10.462, 2.067, 8.728], [0.711, 2.225, 15.741], [4.239, 10.408, 16.987], [7.514, 6.822, 9.69], [6.143, 0.002, 12.995], [0.029, 8.396, 12.596], [9.324, 1.591, 12.281], [3.076, 3.252, 13.348], [5.529, 9.705, 11.748], [1.106, 8.886, 6.272], [8.074, 6.481, 12.196], [4.436, 5.568, 5.873], [0.708, 10.421, 5.811], [0.856, 2.937, 9.802], [4.964, 9.688, 5.872], [10.241, 6.297, 6.667], [1.336, 2.779, 5.769], [3.433, 8.959, 16.894], [5.136, 4.434, 11.34], [4.043, 9.235, 12.164], [1.91, 2.163, 10.759], [10.029, 0.582, 11.211], [3.186, 6.834, 12.709], [9.711, 9.575, 11.746], [2.011, 4.146, 6.401], [3.57, 1.838, 13.885], [1.316, 8.785, 7.898], [4.153, 4.334, 8.353], [9.772, 4.787, 12.927], [5.995, 3.208, 6.344], [0.04, 7.7, 5.889], [4.352, 5.691, 7.494], [1.574, 8.879, 12.553], [10.045, 7.978, 14.069], [7.597, 3.036, 6.238], [9.241, 5.176, 5.999], [2.979, 10.237, 9.343], [9.534, 5.825, 11.736], [6.883, 6.942, 11.166], [9.753, 3.099, 7.71], [6.461, 8.463, 11.369], [5.626, 4.54, 5.479], [3.855, 8.33, 7.793], [4.02, 8.399, 6.163], [4.667, 7.1, 5.427], [5.421, 1.825, 5.74], [1.115, 1.322, 7.919], [5.404, 0.246, 10.519], [2.792, 3.655, 7.754], [5.012, 0.698, 8.09], [2.661, 8.774, 8.815], [3.067, 4.83, 5.359], [1.971, 3.024, 12.136], [8.626, 5.834, 9.055], [5.802, 0.424, 22.08], [7.986, 3.711, 19.391], [2.252, 2.174, 25.64], [5.874, 2.28, 17.71], [9.504, 7.329, 20.407], [0.862, 8.392, 20.222], [7.502, 8.571, 25.213], [2.25, 5.985, 24.117], [0.501, 8.572, 25.215], [0.502, 3.321, 25.215], [7.502, 7.098, 23.825], [9.276, 0.693, 21.776], [0.501, 9.823, 23.63], [0.466, 3.142, 19.844], [0.502, 1.85, 23.825], [5.752, 7.426, 25.639], [0.502, 4.573, 23.632], [2.122, 6.981, 19.374], [9.249, 9.865, 25.586], [2.661, 2.957, 18.062], [8.509, 9.083, 19.642], [5.995, 8.588, 21.098], [9.25, 2.174, 25.638], [3.681, 7.949, 18.153], [4.002, 8.571, 25.216], [7.5, 1.848, 23.824], [5.758, 0.44, 18.507], [5.75, 5.985, 24.117], [5.981, 5.883, 18.323], [2.163, 5.805, 21.992], [1.589, 6.395, 17.5], [9.193, 3.277, 21.611], [2.251, 7.424, 25.641], [6.268, 1.718, 14.94], [5.75, 0.736, 24.114], [9.251, 7.424, 25.64], [4.462, 3.254, 20.265], [9.478, 7.257, 18.246], [3.999, 4.571, 23.634], [0.388, 9.937, 21.414], [7.501, 9.822, 23.629], [5.283, 7.369, 19.558], [3.999, 9.821, 23.631], [5.601, 5.65, 21.912], [2.249, 9.866, 25.589], [2.25, 0.736, 24.115], [0.501, 7.099, 23.826], [9.251, 0.736, 24.114], [5.751, 2.175, 25.639], [5.75, 4.617, 25.591], [4.15, 0.332, 19.803], [9.364, 5.836, 21.987], [7.501, 3.32, 25.215], [4.001, 1.849, 23.826], [7.684, 6.4, 20.081], [4.001, 7.098, 23.829], [7.499, 4.572, 23.632], [2.248, 4.616, 25.592], [4.219, 9.741, 21.513], [9.251, 5.985, 24.116], [7.565, 9.895, 21.378], [0.419, 0.602, 19.636], [3.966, 8.392, 15.436], [9.213, 2.011, 19.887], [3.812, 4.7, 21.508], [9.25, 4.614, 25.588], [2.273, 0.238, 21.867], [7.518, 2.186, 16.471], [5.752, 9.866, 25.588], [0.488, 4.448, 21.463], [8.054, 8.858, 17.655], [4.001, 3.32, 25.216], [5.638, 5.978, 11.402], [0.467, 5.826, 19.958], [3.791, 5.001, 16.278], [8.525, 2.864, 14.611], [0.47, 0.622, 17.298], [2.494, 2.021, 19.996], [6.114, 8.83, 18.441], [7.193, 0.142, 17.011], [9.169, 1.904, 17.774], [1.157, 0.786, 11.201], [4.709, 4.117, 18.12], [9.295, 8.645, 21.922], [8.198, 5.686, 14.724], [7.306, 0.867, 19.882], [8.157, 5.454, 18.023], [10.055, 5.28, 15.834], [1.648, 4.333, 16.619], [3.575, 8.043, 20.649], [7.187, 1.995, 12.959], [2.172, 4.146, 14.372], [2.249, 3.289, 21.702], [4.133, 6.206, 14.574], [6.298, 3.356, 11.521], [4.718, 0.263, 14.767], [6.175, 5.97, 14.291], [7.335, 4.264, 16.466], [3.683, 5.681, 19.654], [0.174, 7.648, 16.28], [0.028, 2.948, 13.943], [9.672, 9.577, 16.732], [7.501, 4.562, 21.358], [7.962, 7.22, 16.297], [4.207, 4.243, 12.71]]}, "structure_after_r2SCAN": {"cell_angstrom": [10.5, 10.5, 31.0], "elements": "O O O O O Si O Si O O O O Si O Si O Si O Si O O O O Si O Si Si Si O Si O O O Si O Si Si O Si Si O O Si O O Si O Si O O O O O O O Si Si O O O O Si O O O O O O Si O O Si O O O O Hf O Hf Hf Hf Hf O O O O O O O Hf O O O O O O Hf O Hf Hf O O O O O O Hf O O O O Hf O Hf O O O Hf O Hf O O O O Hf O O O O O Hf Hf Hf O O Hf Hf O O Hf O Hf Hf Hf O O O O Gd Ce O O O O Gd O Ce O Ce O Gd O Gd O O Ce O Gd O O O Gd Ce O Ce O O", "tags": "111010001010100110011111111010010001111111010010001100111010000001000010112111222221212221211121221211112122112121212222221122122212111112112112111111111111111111111111111111111", "positions_angstrom": [[3.393, 2.05, 10.081], [2.624, 7.894, 10.187], [4.196, 4.579, 9.942], [7.817, 4.798, 8.125], [9.404, 5.14, 10.287], [1.522, 1.25, 6.374], [5.402, 3.393, 7.868], [4.64, 0.647, 6.505], [1.663, 9.877, 16.672], [2.52, 8.545, 5.554], [0.005, 7.214, 11.47], [1.077, 5.396, 6.855], [4.222, 0.761, 9.503], [9.558, 6.74, 8.086], [8.636, 4.002, 6.969], [9.57, 1.057, 9.638], [2.829, 8.216, 11.794], [3.071, 0.876, 6.26], [10.462, 2.067, 8.728], [0.622, 2.815, 15.742], [4.014, 11.036, 16.915], [7.523, 6.882, 9.623], [6.108, 0.208, 13.016], [0.026, 8.537, 12.442], [9.347, 1.754, 12.21], [3.021, 3.621, 13.289], [5.566, 9.848, 11.77], [1.106, 8.886, 6.272], [8.068, 6.605, 12.082], [4.436, 5.568, 5.873], [0.708, 10.421, 5.811], [0.829, 3.009, 9.75], [4.964, 9.688, 5.872], [10.241, 6.297, 6.667], [1.336, 2.779, 5.769], [3.264, 9.569, 16.79], [5.117, 4.721, 11.298], [4.121, 9.192, 12.07], [1.923, 2.329, 10.727], [10.045, 0.718, 11.188], [3.001, 6.928, 12.727], [9.696, 9.712, 11.65], [2.011, 4.146, 6.401], [3.349, 2.17, 13.888], [1.316, 8.785, 7.898], [4.153, 4.334, 8.353], [9.819, 5.045, 12.965], [5.995, 3.208, 6.344], [0.04, 7.7, 5.889], [4.352, 5.691, 7.494], [1.565, 9.041, 12.415], [9.968, 8.149, 13.901], [7.597, 3.036, 6.238], [9.241, 5.176, 5.999], [3.004, 10.227, 9.382], [9.547, 5.946, 11.684], [6.88, 7.139, 11.077], [9.753, 3.099, 7.71], [6.601, 8.695, 11.316], [5.626, 4.54, 5.479], [3.855, 8.33, 7.793], [4.02, 8.399, 6.163], [4.667, 7.1, 5.427], [5.421, 1.825, 5.74], [1.115, 1.322, 7.919], [5.387, 0.422, 10.564], [2.792, 3.655, 7.754], [5.012, 0.698, 8.09], [2.661, 8.774, 8.815], [3.067, 4.83, 5.359], [2.017, 3.334, 11.989], [8.626, 5.834, 9.055], [5.615, 1.312, 21.797], [7.73, 4.454, 19.161], [2.056, 3.15, 25.343], [5.71, 2.913, 17.432], [9.302, 8.172, 20.161], [0.695, 9.196, 20.024], [7.306, 9.547, 24.916], [2.054, 6.961, 23.821], [0.306, 9.548, 24.919], [0.306, 4.297, 24.918], [7.306, 8.074, 23.528], [9.085, 1.558, 21.507], [0.305, 10.799, 23.334], [0.252, 3.965, 19.564], [0.306, 2.826, 23.529], [5.557, 8.402, 25.342], [0.306, 5.549, 23.336], [1.99, 7.712, 19.336], [9.054, 10.841, 25.29], [2.57, 3.663, 17.941], [8.363, 9.919, 19.364], [5.843, 9.449, 20.876], [9.055, 3.15, 25.342], [3.523, 8.619, 18.071], [3.806, 9.547, 24.92], [7.305, 2.824, 23.528], [5.569, 1.117, 18.302], [5.555, 6.961, 23.82], [5.85, 6.631, 18.073], [1.974, 6.728, 21.619], [1.491, 7.042, 17.434], [9.007, 4.132, 21.363], [2.055, 8.4, 25.345], [6.131, 2.501, 14.627], [5.555, 1.712, 23.818], [9.056, 8.4, 25.344], [4.336, 4.014, 20.165], [9.266, 8.028, 18.038], [3.804, 5.547, 23.337], [0.192, 10.754, 21.187], [7.305, 10.798, 23.332], [5.171, 8.07, 19.432], [3.804, 10.797, 23.335], [5.394, 6.578, 21.577], [2.053, 10.842, 25.293], [2.055, 1.712, 23.819], [0.306, 8.075, 23.529], [9.056, 1.712, 23.817], [5.555, 3.151, 25.343], [5.555, 5.593, 25.295], [3.97, 1.124, 19.579], [9.14, 6.708, 21.726], [7.305, 4.296, 24.919], [3.806, 2.825, 23.53], [7.471, 7.239, 19.836], [3.805, 8.073, 23.532], [7.303, 5.548, 23.335], [2.052, 5.592, 25.295], [4.071, 10.555, 21.275], [9.056, 6.961, 23.82], [7.38, 10.748, 21.126], [0.261, 1.418, 19.476], [3.868, 8.971, 15.374], [9.021, 2.824, 19.67], [3.617, 5.516, 21.27], [9.055, 5.59, 25.292], [2.09, 1.107, 21.602], [7.392, 2.813, 16.221], [5.556, 10.842, 25.292], [0.258, 5.286, 21.195], [7.852, 9.557, 17.39], [3.806, 4.296, 24.92], [5.54, 6.294, 11.282], [0.204, 6.646, 19.727], [3.674, 5.567, 16.103], [8.615, 2.994, 14.492], [0.32, 1.216, 17.22], [2.31, 2.781, 19.854], [5.968, 9.53, 18.258], [6.874, 0.763, 16.617], [8.94, 2.535, 17.594], [1.165, 0.984, 11.267], [4.633, 4.779, 18.0], [9.089, 9.507, 21.67], [8.201, 6.357, 14.547], [7.109, 1.639, 19.607], [8.008, 6.163, 17.781], [9.848, 5.976, 15.932], [1.507, 4.956, 16.494], [3.457, 8.816, 20.5], [7.202, 2.258, 12.746], [2.032, 4.507, 14.227], [2.014, 4.185, 21.474], [4.19, 6.821, 14.542], [6.358, 3.729, 11.393], [4.792, 0.831, 14.829], [6.176, 6.658, 14.033], [7.285, 4.881, 16.151], [3.58, 6.424, 19.448], [0.078, 8.266, 16.198], [0.073, 3.11, 13.801], [9.475, 10.258, 16.454], [7.288, 5.412, 21.115], [7.776, 7.91, 16.082], [4.257, 4.495, 12.691]]}, "run_times": ["melt and quench of 2 cells with the learned potential PET-MAD, 64 runs (177 atoms): 2,506 to 5,642 s each on 4 vCPUs (AMD EPYC, Intel Xeon).", "r²SCAN relaxation in VASP, 128 runs (177 atoms): 2,319 to 20,330 s each on 16 vCPUs (AMD EPYC, Intel Xeon).", "HSE06 single point in VASP, 4 runs (177 atoms): 1,984 to 5,320 s each on 16 vCPUs (AMD EPYC)."]}